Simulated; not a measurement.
{"formula": "K3SiH7", "space_group": "C2/m", "property": "effective masses", "method": {"name": "r²SCAN without spin–orbit coupling or phonons, as the bare bands' conductivity masses, averaged over each edge's carriers at 300 K", "program": "The DFT code and BoltzTraP2 26.3.1", "known_error": "In our tests against HSE06 with spin–orbit coupling, r²SCAN's mean masses were 8% off for the electrons of 12 semiconductors and 13% off for the holes of nine, which were mostly too light."}, "notes": ["A carrier's mass is the harmonic mean over directions.", "The distance to the next band is the least at one k-point, among the states within 0.1 eV of the edge.", "Coordinates of k are in the reciprocal axes of the conventional cell.", "The remaining notes are on the crystal's structure and ground state.", "The gap in r²SCAN is typically 20 to 30% too narrow, by our tests."], "structure": {"cell": {"a": 7.445, "b": 7.556, "c": 5.749, "beta": 92.15}, "sites": [["K", "2a", 0, 0, 0], ["K", "4f", 0.25, 0.25, 0.5], ["Si", "2b", 0, 0.5, 0], ["H", "2c", 0, 0, 0.5], ["H", "4i", 0.4005, 0, 0.2467], ["H", "8j", 0.1348, 0.3501, 0.095]], "relaxed_in": "r²SCAN", "starting_structure": "a calculated one from the Alexandria database"}, "values": {"electron_mass_mₑ": 0.71, "electron_masses_by_direction_mₑ": {"along b": 0.59, "along a": 0.7, "normal to the ab plane": 0.91}, "electron_density_of_states_mass_mₑ": 0.71, "effective_density_of_conduction_states_at_300_K_per_cm3": 1.5e+19, "conduction_bottom_at": "Γ", "distance_to_the_next_conduction_band_eV": 1.08, "hole_mass_mₑ": 1.1, "hole_masses_by_direction_mₑ": {"at 9° from [101]": 0.79, "along b": 0.93, "at 24° from [10−1]": 2.0}, "hole_density_of_states_mass_mₑ": 1.1, "effective_density_of_valence_states_at_300_K_per_cm3": 2.9e+19, "valence_top_at": "zone-boundary point k = (0, 1, 0)", "distance_to_the_next_valence_band_eV": 0.67}, "ground_state": {"method": "r²SCAN", "program": "dft", "energy_above_hull_meV_per_atom": 57, "magnetic_order": "none"}, "run_times": {"this_property": ["r²SCAN single point with band energies (11 atoms, 54 k-points, bands at 93 k-points): 12 s on 4 vCPUs (Intel Xeon).", "r²SCAN single point with band energies, 4 runs (11 atoms, 54 k-points): from 6 s (bands at 262 k-points) to 9 s (bands at 320 k-points) on 16 vCPUs (Intel Xeon), summing to 28 s.", "BoltzTraP2, band interpolation and Boltzmann transport (11 atoms, 2 bands, 612 irreducible k-points): 5 s on 4 vCPUs (Intel Xeon).", "Together these used 8.6 vCPU-minutes."]}}